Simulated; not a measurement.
{"formula": "GdMoB4", "space_group": "Pbam", "property": "Bader charges", "method": {"name": "r²SCAN, with Bader's analysis of the density", "program": "our DFT code", "known_error": "In our tests on over 100 crystals, our DFT code's and VASP's mean charges of an element differed by 0.01 e in the median, and by about 0.3 e at most, in perchlorates, where our DFT code's match a calculation with all the electrons."}, "notes": ["Sites are numbered by element in the order of the structure's list, and are given only where an element's atoms differ by 0.05 e or more.", "A Bader charge is not an oxidation state: in a salt it's usually smaller, and in an alloy it also counts how the atoms share the space.", "Our own script averages the atoms' charges, and gives any maximum of the density on a bond between two like atoms of a non-metal or metalloid to those atoms.", "The remaining notes are on the crystal's structure and ground state.", "In an intermetallic compound, boride, carbide or silicide of a transition metal, the gap in r²SCAN can be too wide as well as too narrow.", "r²SCAN can choose the wrong magnetic order, or give one to a crystal that really has none."], "caution": "The crystal's structure or ground state is in some doubt; see the notes after the results.", "values": {"mean_charges_e": {"Gd": 1.63, "Mo": 0.76, "B": -0.6}, "charges_of_unlike_sites_e": {"B1": -0.58, "B2": -0.64, "B3": -0.56, "B4": -0.62}, "mean_basin_volumes_Å3": {"Gd": 14.6, "Mo": 13.2, "B": 9.2}}, "structure": {"cell": {"a": 6.044, "b": 11.686, "c": 3.645}, "sites": [["Gd", "4g", 0.1265, 0.1498, 0], ["Mo", "4g", 0.1278, 0.4172, 0], ["B", "4h", 0.0245, 0.6926, 0.5], ["B", "4h", 0.1135, 0.547, 0.5], ["B", "4h", 0.1348, 0.968, 0.5], ["B", "4h", 0.2155, 0.8145, 0.5]], "relaxed_in": "r²SCAN", "starting_structure": "a calculated one from the Materials Project"}, "ground_state": {"method": "r²SCAN", "program": "our DFT code", "energy_above_hull_meV_per_atom": 0, "magnetic_order": "ferromagnetic", "kind_of_order_is_decided_in_this_method": false}, "notes_on_the_results": {"notes": ["The remaining notes are on the crystal's structure and ground state.", "The magnetic order is undecided, since the lowest states are too close to rank with confidence.", "The gap depends on the order: in r²SCAN and on the same k-points, another state, with opposed spins and no net moment, has a gap that is 0.17 eV wider."]}, "run_times": {"this_property": ["Our DFT code, r²SCAN single point with Bader charges (24 atoms, 162 k-points, spin-polarised): 42 s on 16 vCPUs (AMD EPYC)."]}}